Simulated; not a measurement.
{"material": "amorphous B₀.₆Sc₀.₄O₁.₅ on monolayer WSe₂", "family": "amorphous insulators on monolayer channels", "design": {"channel": "WSe2", "host": "B", "guest": "Sc", "share": 0.4, "nitrogen": 0}, "what": "one periodic stack of amorphous B₀.₆Sc₀.₄O₁.₅ and monolayer WSe₂, with two interfaces", "formula": "Sc23W12B35H8O91Se24", "method": "A stack is periodic, with one perfect trigonal prismatic sheet of 12 formula units between the two faces of a film of the insulator. The film was melted and quenched alone by the learned potential PET-MAD, with every mass set to 25 u, and four hydrogens on each face, which extra anions balance (two H₂O in an oxide). Restraints kept it within 21 Å, the anions apart, and each hydrogen on an anion near its face. That potential, with D3's dispersion, laid the sheet on the film and set the stack's height. Then r²SCAN+rVV10 relaxed its atoms for up to about eight steps at Γ, and r²SCAN at one other k-point lined up the sheet and the film's middle by the potentials at their atoms. The insulator's edges are medians over 6 cells of the glass alone, which PET-MAD quenched and r²SCAN relaxed. They are from PBE0 with 1/ε∞ of exact exchange, in one snapshot of PET-MAD's zero-point and 300 K vibrations. The sheet is cut from the 2H crystal, as r²SCAN+rVV10 relaxes that. Its edges are the free sheet's in HSE06, each moved as spin–orbit coupling moves r²SCAN's. The code is our DFT code, but for the crystal, the spin–orbit shifts and the glass's ε∞, which are VASP's.", "check_against_measurements": {"summary": "This method failed its check, against 20 barriers for holes by photoemission on MoS₂ and WS₂ of one or more layers. A change of insulator was 1.31 eV off (root mean square), where 0.5 was allowed and predicting no change gives 1.28. The values were 1.0 eV off, and the worst, one each of TiO₂ and ZnO, 2.5 eV. Three changes of channel on silica were 0.95 eV off, against 0.57. Six conduction edges by internal photoemission were from 0.4 eV too low to 1.4 eV too high. These figures are from before hydrogen was tethered to the anions in the melt. The channel's gap, which the barrier for electrons subtracts, is unchecked, as are the density, the permittivity and the bonds.", "properties": {}}, "caveats": ["The barriers rest on the dipoles of the film's faces, which the potential and the assumed amount of hydrogen set, and the standard errors leave that out. The potential feels no long-range field, and nothing keeps a film unpolarised. So a stack's barriers are for the film's middle, between faces whose own can differ by 2 eV. An insulator that is grown on a sheet may meet it quite differently, and its screening of the sheet's gap isn't included.", "A stack has a gap if r²SCAN gives it over 0.3 eV at its one k-point. The others are averaged in, and the mean is unsound if they are the majority.", "By our own rule, a cell is partly crystallised if its cations' strongest Bragg peak is over half a perfect crystal's. Glassy ones have 0.15 to 0.4 of it, and some lie between.", "The hybrid's gaps of these glasses can miss those of real films by about 2 eV either way. Silica's is 9.9 eV against a measured 8.9 (Afanas'ev and Stesmans, 2000).", "The quick quench leaves defects in some films, such as molecules of water, or silicon with under four anions."], "this_stack": {"electron_barrier_ev": 2.189, "hole_barrier_ev": 3.807, "r2scan_gap_at_one_k_point_ev": 2.302}, "mean_of_all_stacks": {"electron_barrier_ev": 2.166, "hole_barrier_ev": 3.831, "percent_with_a_gap": 100.0}, "partly_crystallised": false, "strongest_bragg_peak_of_the_cations": 0.125, "closest_pair_across_without_hydrogen": {"atoms": "Se–O", "angstrom": 3.07}, "hydrogens_on_no_anion": 0, "quench_ps": 14.7, "structure_from_learned_potential": {"lattice_angstrom": [[11.424, 0.0, 0.0], [-5.712, 9.894, 0.0], [0.0, 0.0, 27.347]], "sites_fractional": [["W", 0.1722, 0.674, 0.0605], ["Se", 0.8395, 0.3412, 0.9988], ["Se", 0.8395, 0.3409, 0.1197], ["W", 0.3389, 0.0078, 0.0603], ["Se", 0.0064, 0.6752, 0.9995], ["Se", 0.0055, 0.6741, 0.1212], ["W", 0.1722, 0.1745, 0.0608], ["Se", 0.8391, 0.8409, 0.9997], ["Se", 0.8385, 0.8412, 0.1214], ["W", 0.3386, 0.5086, 0.0609], ["Se", 0.0061, 0.1739, 0.9994], ["Se", 0.005, 0.1749, 0.1211], ["W", 0.5066, 0.8415, 0.0604], ["Se", 0.1734, 0.5086, 0.9994], ["Se", 0.1713, 0.5073, 0.1215], ["W", 0.5058, 0.3412, 0.0602], ["Se", 0.1716, 0.007, 0.0002], ["Se", 0.1727, 0.008, 0.1215], ["W", 0.6726, 0.6746, 0.0605], ["Se", 0.3393, 0.3426, 0.0005], ["Se", 0.3394, 0.3413, 0.1214], ["W", 0.8386, 0.0075, 0.0603], ["Se", 0.5056, 0.6739, 0.0], ["Se", 0.5063, 0.6755, 0.1215], ["W", 0.6725, 0.174, 0.0596], ["Se", 0.3395, 0.841, 0.9997], ["Se", 0.3395, 0.8412, 0.1207], ["W", 0.8396, 0.5081, 0.0598], ["Se", 0.5052, 0.1744, 0.9992], ["Se", 0.5063, 0.1745, 0.1204], ["W", 0.0053, 0.841, 0.0607], ["Se", 0.6725, 0.5079, 0.9994], ["Se", 0.6725, 0.5072, 0.1207], ["W", 0.0066, 0.3416, 0.0598], ["Se", 0.6724, 0.0073, 0.999], ["Se", 0.6724, 0.0088, 0.121], ["O", 0.7442, 0.66, 0.6395], ["B", 0.8562, 0.9248, 0.3805], ["B", 0.9831, 0.5082, 0.6694], ["O", 0.4239, 0.8853, 0.3226], ["O", 0.2824, 0.2901, 0.3005], ["B", 0.1261, 0.3974, 0.3999], ["O", 0.3801, 0.9434, 0.4691], ["O", 0.6124, 0.9188, 0.6329], ["O", 0.194, 0.8421, 0.3661], ["O", 0.0763, 0.0839, 0.8546], ["O", 0.7691, 0.4614, 0.5612], ["O", 0.7721, 0.184, 0.7919], ["Sc", 0.8455, 0.7863, 0.7626], ["Sc", 0.1707, 0.1366, 0.3419], ["Sc", 0.7249, 0.9932, 0.7686], ["Sc", 0.9516, 0.7852, 0.6634], ["O", 0.7989, 0.1516, 0.5723], ["O", 0.6568, 0.7524, 0.7722], ["B", 0.5135, 0.7988, 0.8472], ["B", 0.1204, 0.793, 0.7607], ["O", 0.5336, 0.2976, 0.6383], ["O", 0.0993, 0.9846, 0.6463], ["Sc", 0.3735, 0.8931, 0.3941], ["O", 0.5029, 0.6741, 0.8389], ["O", 0.1571, 0.3943, 0.7591], ["Sc", 0.9113, 0.4975, 0.2826], ["O", 0.7429, 0.8974, 0.4096], ["B", 0.9753, 0.9811, 0.8295], ["B", 0.7945, 0.1798, 0.5251], ["O", 0.0281, 0.8022, 0.7323], ["O", 0.613, 0.0702, 0.2848], ["O", 0.5313, 0.8844, 0.8092], ["O", 0.8984, 0.5635, 0.6816], ["O", 0.9524, 0.8475, 0.8329], ["O", 0.6049, 0.0056, 0.4004], ["O", 0.834, 0.529, 0.3493], ["O", 0.9613, 0.4691, 0.7854], ["B", 0.6073, 0.5733, 0.6353], ["O", 0.5084, 0.5134, 0.7853], ["O", 0.9395, 0.0539, 0.3597], ["B", 0.9485, 0.1785, 0.3705], ["Sc", 0.7758, 0.6343, 0.5644], ["O", 0.99, 0.7425, 0.5947], ["O", 0.3521, 0.6028, 0.7435], ["O", 0.5824, 0.8676, 0.4673], ["Sc", 0.3893, 0.3553, 0.6136], ["B", 0.5805, 0.6956, 0.5302], ["B", 0.222, 0.0252, 0.6259], ["O", 0.4534, 0.7076, 0.3849], ["B", 0.3445, 0.4226, 0.2991], ["O", 0.7467, 0.2739, 0.5138], ["B", 0.2745, 0.177, 0.7693], ["O", 0.4733, 0.0964, 0.535], ["B", 0.4993, 0.9316, 0.2754], ["O", 0.2856, 0.9468, 0.6286], ["B", 0.0666, 0.5886, 0.7964], ["B", 0.7159, 0.2319, 0.8266], ["O", 0.2822, 0.1652, 0.3971], ["O", 0.0265, 0.7001, 0.2926], ["O", 0.8279, 0.4845, 0.2184], ["O", 0.4294, 0.8144, 0.5755], ["O", 0.5649, 0.5254, 0.5883], ["O", 0.2758, 0.1905, 0.9013], ["O", 0.1704, 0.7339, 0.5497], ["Sc", 0.2223, 0.837, 0.2948], ["O", 0.5788, 0.9421, 0.7178], ["O", 0.8463, 0.2003, 0.3767], ["B", 0.2152, 0.1441, 0.8572], ["O", 0.2453, 0.6626, 0.2879], ["O", 0.2548, 0.4985, 0.3881], ["B", 0.2308, 0.5293, 0.7672], ["O", 0.5004, 0.8332, 0.8937], ["O", 0.9959, 0.67, 0.4309], ["Sc", 0.3913, 0.8024, 0.7518], ["O", 0.8928, 0.8339, 0.3737], ["O", 0.8307, 0.145, 0.4834], ["O", 0.5937, 0.4028, 0.3457], ["O", 0.5399, 0.8384, 0.2612], ["O", 0.6853, 0.37, 0.7065], ["O", 0.4611, 0.6446, 0.5057], ["Sc", 0.3815, 0.7817, 0.5001], ["O", 0.4711, 0.5137, 0.3199], ["O", 0.8722, 0.1246, 0.7151], ["O", 0.7122, 0.3291, 0.3976], ["B", 0.3854, 0.148, 0.4113], ["O", 0.6831, 0.6826, 0.508], ["O", 0.7363, 0.2112, 0.8746], ["O", 0.3905, 0.2727, 0.7447], ["Sc", 0.5836, 0.3871, 0.773], ["O", 0.446, 0.1, 0.3797], ["O", 0.2864, 0.6927, 0.4373], ["O", 0.6491, 0.1843, 0.6521], ["B", 0.6504, 0.94, 0.4274], ["B", 0.6806, 0.1963, 0.2625], ["O", 0.1907, 0.011, 0.2919], ["O", 0.5945, 0.5705, 0.395], ["Sc", 0.2532, 0.7558, 0.6193], ["O", 0.1511, 0.1124, 0.7499], ["Sc", 0.4691, 0.1135, 0.603], ["O", 0.0631, 0.7069, 0.8022], ["Sc", 0.5955, 0.6972, 0.4411], ["B", 0.1553, 0.2943, 0.6289], ["O", 0.1051, 0.5945, 0.652], ["O", 0.2948, 0.4977, 0.2756], ["Sc", 0.831, 0.178, 0.6423], ["O", 0.8773, 0.8871, 0.7011], ["B", 0.7952, 0.4079, 0.5229], ["Sc", 0.985, 0.7263, 0.3644], ["O", 0.298, 0.1646, 0.8187], ["O", 0.4248, 0.1691, 0.4603], ["O", 0.6769, 0.2158, 0.2139], ["B", 0.7865, 0.506, 0.7116], ["B", 0.5561, 0.6471, 0.7975], ["O", 0.6449, 0.2934, 0.8142], ["O", 0.2363, 0.3036, 0.6706], ["O", 0.3958, 0.9383, 0.2427], ["O", 0.5074, 0.5171, 0.6706], ["O", 0.085, 0.2759, 0.3732], ["O", 0.3012, 0.1463, 0.603], ["O", 0.0213, 0.201, 0.6348], ["O", 0.3959, 0.7924, 0.6728], ["O", 0.875, 0.4814, 0.4825], ["O", 0.6212, 0.7835, 0.5702], ["B", 0.7163, 0.4241, 0.3659], ["Sc", 0.946, 0.3083, 0.7501], ["B", 0.553, 0.4945, 0.3545], ["B", 0.3268, 0.6291, 0.4052], ["O", 0.2531, 0.8533, 0.751], ["O", 0.2277, 0.3634, 0.59], ["O", 0.7619, 0.5718, 0.7473], ["O", 0.0467, 0.4084, 0.432], ["O", 0.9586, 0.6996, 0.5143], ["O", 0.8809, 0.9825, 0.8011], ["Sc", 0.4347, 0.7004, 0.3075], ["O", 0.9325, 0.373, 0.6798], ["B", 0.1851, 0.5264, 0.2794], ["B", 0.9485, 0.6208, 0.4732], ["Sc", 0.8511, 0.3027, 0.4416], ["O", 0.0542, 0.4412, 0.277], ["B", 0.0494, 0.7283, 0.553], ["B", 0.6269, 0.2863, 0.6646], ["O", 0.1998, 0.6101, 0.7957], ["B", 0.5527, 0.8381, 0.5914], ["B", 0.4281, 0.0717, 0.4883], ["Sc", 0.0294, 0.0831, 0.6939], ["Sc", 0.3628, 0.4342, 0.7226], ["Sc", 0.6418, 0.1573, 0.3556], ["B", 0.5303, 0.8854, 0.6735], ["O", 0.7471, 0.296, 0.296], ["H", 0.7266, 0.3145, 0.2079], ["H", 0.2355, 0.0683, 0.2642], ["H", 0.8643, 0.5615, 0.1971], ["H", 0.4057, 0.9201, 0.2091], ["H", 0.6904, 0.241, 0.8963], ["H", 0.0209, 0.8264, 0.8429], ["H", 0.491, 0.7655, 0.9169], ["H", 0.2101, 0.1719, 0.9265]]}, "structure_after_r2scan": {"lattice_angstrom": [[11.424, 0.0, 0.0], [-5.712, 9.894, 0.0], [0.0, 0.0, 27.347]], "sites_fractional": [["W", 0.1538, 0.6815, 0.06], ["Se", 0.821, 0.3484, 0.9986], ["Se", 0.8219, 0.3484, 0.12], ["W", 0.3213, 0.0158, 0.0599], ["Se", 0.9876, 0.682, 0.9989], ["Se", 0.9872, 0.6815, 0.1211], ["W", 0.1538, 0.1822, 0.0604], ["Se", 0.8203, 0.8484, 0.9991], ["Se", 0.8204, 0.8484, 0.1214], ["W", 0.3202, 0.5154, 0.0606], ["Se", 0.9875, 0.1812, 0.9988], ["Se", 0.9872, 0.1823, 0.1213], ["W", 0.4887, 0.8493, 0.0601], ["Se", 0.1549, 0.5158, 0.9988], ["Se", 0.1532, 0.5149, 0.1215], ["W", 0.4874, 0.3483, 0.0601], ["Se", 0.1529, 0.0142, 0.9997], ["Se", 0.1542, 0.015, 0.1212], ["W", 0.6544, 0.6816, 0.0602], ["Se", 0.3208, 0.3498, 0.9996], ["Se", 0.321, 0.3486, 0.1215], ["W", 0.8205, 0.0153, 0.0602], ["Se", 0.4873, 0.6811, 0.9998], ["Se", 0.4879, 0.6823, 0.1215], ["W", 0.6541, 0.1814, 0.0598], ["Se", 0.3212, 0.8485, 0.9991], ["Se", 0.3211, 0.8488, 0.1207], ["W", 0.821, 0.5152, 0.0598], ["Se", 0.488, 0.1822, 0.9987], ["Se", 0.4876, 0.1817, 0.121], ["W", 0.9865, 0.8478, 0.0603], ["Se", 0.6539, 0.5149, 0.9989], ["Se", 0.6543, 0.5147, 0.1211], ["W", 0.9883, 0.3486, 0.0596], ["Se", 0.6546, 0.0151, 0.9987], ["Se", 0.6544, 0.016, 0.1215], ["O", 0.7528, 0.6621, 0.638], ["B", 0.8535, 0.9156, 0.3839], ["B", 0.9916, 0.5091, 0.6696], ["O", 0.4293, 0.885, 0.3231], ["O", 0.2804, 0.287, 0.3028], ["B", 0.1229, 0.3902, 0.4005], ["O", 0.3778, 0.9345, 0.4697], ["O", 0.6189, 0.9196, 0.633], ["O", 0.1951, 0.8343, 0.3669], ["O", 0.1048, 0.1041, 0.8524], ["O", 0.7795, 0.4593, 0.563], ["O", 0.7813, 0.1816, 0.7911], ["Sc", 0.8673, 0.7892, 0.7644], ["Sc", 0.1719, 0.1338, 0.3444], ["Sc", 0.7386, 0.9895, 0.7691], ["Sc", 0.9581, 0.7886, 0.6619], ["O", 0.8013, 0.1444, 0.5722], ["O", 0.6794, 0.7577, 0.7774], ["B", 0.5181, 0.7978, 0.8468], ["B", 0.135, 0.8023, 0.7594], ["O", 0.542, 0.2985, 0.6366], ["O", 0.1036, 0.9888, 0.6442], ["Sc", 0.3743, 0.8834, 0.3946], ["O", 0.5065, 0.6727, 0.8377], ["O", 0.1671, 0.3999, 0.7554], ["Sc", 0.9087, 0.4926, 0.2834], ["O", 0.7407, 0.8915, 0.4125], ["B", 0.0024, 0.0002, 0.8282], ["B", 0.7946, 0.1723, 0.5249], ["O", 0.0468, 0.8095, 0.7282], ["O", 0.6127, 0.0655, 0.2821], ["O", 0.5429, 0.8856, 0.8088], ["O", 0.9076, 0.5658, 0.6802], ["O", 0.9826, 0.8673, 0.8319], ["O", 0.605, 0.0017, 0.4031], ["O", 0.8341, 0.5213, 0.3513], ["O", 0.9684, 0.4703, 0.7836], ["B", 0.6158, 0.575, 0.6337], ["O", 0.5204, 0.518, 0.7835], ["O", 0.94, 0.0444, 0.3637], ["B", 0.9468, 0.1688, 0.3724], ["Sc", 0.7838, 0.6328, 0.5633], ["O", 0.0036, 0.7424, 0.5951], ["O", 0.3658, 0.6087, 0.7413], ["O", 0.5795, 0.8619, 0.4698], ["Sc", 0.3973, 0.3559, 0.6116], ["B", 0.583, 0.6911, 0.5315], ["B", 0.2267, 0.0275, 0.6244], ["O", 0.4478, 0.7053, 0.3859], ["B", 0.3427, 0.4197, 0.3003], ["O", 0.7525, 0.2712, 0.5146], ["B", 0.2925, 0.1837, 0.767], ["O", 0.4785, 0.0879, 0.5353], ["B", 0.4974, 0.9269, 0.2744], ["O", 0.2878, 0.9473, 0.6282], ["B", 0.0729, 0.592, 0.7924], ["B", 0.7156, 0.2211, 0.8251], ["O", 0.286, 0.1629, 0.3989], ["O", 0.0251, 0.6951, 0.2942], ["O", 0.8226, 0.4874, 0.2206], ["O", 0.4341, 0.8149, 0.5767], ["O", 0.5736, 0.5245, 0.5869], ["O", 0.3046, 0.1823, 0.8998], ["O", 0.1782, 0.7299, 0.549], ["Sc", 0.2214, 0.8324, 0.2955], ["O", 0.5918, 0.9386, 0.7183], ["O", 0.8442, 0.1905, 0.3766], ["B", 0.2424, 0.1529, 0.8558], ["O", 0.2442, 0.6582, 0.2917], ["O", 0.2524, 0.4906, 0.389], ["B", 0.2412, 0.5349, 0.763], ["O", 0.4974, 0.83, 0.8925], ["O", 0.0052, 0.6684, 0.4319], ["Sc", 0.4002, 0.8079, 0.7525], ["O", 0.8851, 0.8209, 0.377], ["O", 0.8238, 0.1341, 0.4823], ["O", 0.5939, 0.4008, 0.3459], ["O", 0.5349, 0.8317, 0.2596], ["O", 0.6933, 0.3741, 0.7048], ["O", 0.4629, 0.6385, 0.5075], ["Sc", 0.3769, 0.773, 0.5019], ["O", 0.4701, 0.5108, 0.3206], ["O", 0.8813, 0.1252, 0.714], ["O", 0.7064, 0.3164, 0.3964], ["B", 0.388, 0.1419, 0.4118], ["O", 0.6873, 0.6815, 0.5086], ["O", 0.7145, 0.1801, 0.8721], ["O", 0.4057, 0.2784, 0.7406], ["Sc", 0.5944, 0.3899, 0.7725], ["O", 0.4435, 0.0908, 0.3794], ["O", 0.2817, 0.6801, 0.4402], ["O", 0.6561, 0.1844, 0.6524], ["B", 0.6498, 0.9366, 0.4306], ["B", 0.6755, 0.1947, 0.2618], ["O", 0.186, 0.0054, 0.2947], ["O", 0.5876, 0.563, 0.3966], ["Sc", 0.2573, 0.7577, 0.6198], ["O", 0.1674, 0.1158, 0.749], ["Sc", 0.4747, 0.1103, 0.6029], ["O", 0.0668, 0.7084, 0.7983], ["Sc", 0.5943, 0.6928, 0.4423], ["B", 0.1641, 0.2967, 0.6286], ["O", 0.1169, 0.5949, 0.6545], ["O", 0.2932, 0.494, 0.2764], ["Sc", 0.8382, 0.1777, 0.642], ["O", 0.8874, 0.8887, 0.7033], ["B", 0.7976, 0.4047, 0.523], ["Sc", 0.9851, 0.7201, 0.3652], ["O", 0.3235, 0.1786, 0.8159], ["O", 0.4314, 0.163, 0.4606], ["O", 0.665, 0.2199, 0.2144], ["B", 0.7963, 0.5089, 0.7104], ["B", 0.5691, 0.65, 0.7984], ["O", 0.6567, 0.2939, 0.8114], ["O", 0.2456, 0.3032, 0.6696], ["O", 0.3903, 0.9315, 0.2434], ["O", 0.516, 0.5206, 0.6688], ["O", 0.0832, 0.2673, 0.3751], ["O", 0.309, 0.1476, 0.6014], ["O", 0.0299, 0.2048, 0.6346], ["O", 0.402, 0.8045, 0.6736], ["O", 0.865, 0.4768, 0.4804], ["O", 0.6231, 0.7789, 0.5716], ["B", 0.714, 0.4157, 0.3659], ["Sc", 0.9522, 0.3081, 0.7497], ["B", 0.5504, 0.4896, 0.3554], ["B", 0.3223, 0.621, 0.4065], ["O", 0.2697, 0.87, 0.7552], ["O", 0.2363, 0.3669, 0.5897], ["O", 0.7749, 0.5757, 0.7467], ["O", 0.0409, 0.4015, 0.4316], ["O", 0.9634, 0.6937, 0.515], ["O", 0.9054, 0.9983, 0.8003], ["Sc", 0.4351, 0.6967, 0.3076], ["O", 0.9377, 0.373, 0.6791], ["B", 0.1833, 0.5227, 0.2815], ["B", 0.9498, 0.6157, 0.4729], ["Sc", 0.8451, 0.295, 0.4406], ["O", 0.0526, 0.4372, 0.2782], ["B", 0.0574, 0.725, 0.5527], ["B", 0.6348, 0.2881, 0.6635], ["O", 0.2075, 0.6171, 0.7896], ["B", 0.5572, 0.8371, 0.592], ["B", 0.4308, 0.0636, 0.4884], ["Sc", 0.0413, 0.0878, 0.6942], ["Sc", 0.3737, 0.4382, 0.7212], ["Sc", 0.6367, 0.1435, 0.3541], ["B", 0.5385, 0.8887, 0.6739], ["O", 0.7436, 0.2901, 0.2969], ["H", 0.7128, 0.3197, 0.2104], ["H", 0.2196, 0.0577, 0.265], ["H", 0.8209, 0.5634, 0.2064], ["H", 0.3975, 0.9142, 0.2093], ["H", 0.6607, 0.2017, 0.8934], ["H", 0.049, 0.848, 0.8455], ["H", 0.4818, 0.7605, 0.9161], ["H", 0.2411, 0.1576, 0.9265]]}, "definitions": "The barrier for holes is the channel's valence edge less the insulator's, and that for electrons is the insulator's conduction edge less the channel's. By our own rule, the glass's valence edge passes over one filled level for every 20 anions, which in oxides usually puts it 0.2 to 0.7 eV under the highest, and with nitrogen can put it further. Its conduction edge passes over up to as many empty levels that are spread over fewer than ten atoms.", "run_times": ["r²SCAN and HSE06 on the channel in our DFT code, 2 runs (3 to 12 atoms): 24 to 45 s each on 16 vCPUs (AMD EPYC, Intel Xeon).", "melt, quench and vibrations of the glass with PET-MAD, 6 runs (120 atoms): 2,357 to 3,299 s each on 4 vCPUs (AMD EPYC).", "r²SCAN relaxation of the glass in our DFT code, 6 runs (120 atoms): 150 to 556 s each on 16 vCPUs (AMD EPYC).", "levels of the glass in our DFT code, once with HSE06 and twice with dielectric-dependent PBE0, 6 runs (120 atoms): 279 to 596 s each on 16 vCPUs (AMD EPYC, Intel Xeon).", "melt and quench of the film with PET-MAD, 16 runs (157 atoms): 1,929 to 2,889 s each on 4 vCPUs (AMD EPYC).", "relaxation of the sheet on the film with PET-MAD and D3, 16 runs (193 atoms): 492 to 846 s each on 4 vCPUs (AMD EPYC).", "r²SCAN+rVV10 relaxation of the stack in our DFT code, 16 runs (193 atoms): 77 to 153 s each on 16 vCPUs (AMD EPYC, Intel Xeon)."]}